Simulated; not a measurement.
{"fragment": "CH2CHCH2", "formula": "C3H5", "face": "NiAl(110)", "about": "Part of a network of reactions for the thermal atomic layer deposition of NiAl on itself. The slab was cut from the crystal at rev-vdW-DF2's lattice (a = 2.881 Å), and is 6.2 Å thick, with its lowest 50% of atoms held and Al and Ni outermost. In rev-vdW-DF2 it had the lowest surface energy of 8 endings of 5 low-index faces that aren't polar, each in its smallest cell, at chemical potentials midway between those of the film's equilibria with its two neighbouring solids. In rev-vdW-DF2's tests of this slab with Cl, CO and an adatom, a finer k-mesh than the energies' moved an energy of adsorption by up to 0.02 eV (1.2%), a wider cell (where the site was the same) by 0.01 eV (1.1%), and more held layers by 0.04 eV (2.9%), where the percentages are of those energies' mean size.", "method": "Plane-wave PAW DFT. rev-vdW-DF2 made the structures and vibrations, from starts that learned potentials proposed, and r²SCAN+rVV10, optB88-vdW and RPBE are single points on those structures. optB88-vdW is close kin to rev-vdW-DF2, so their agreement shows little, and RPBE has no dispersion, so it binds large fragments too weakly. A star marks what is adsorbed. Each fragment is alone in its cell on a clean face, where a film that grows is crowded and rough. Energies are electronic, with no zero-point energy unless they say so. The slab is Al32Ni32, with its lowest 32 atoms held, in a cell of 0.94 nm² by 22.5 Å, with a dipole correction. Its k-mesh is 2×2 shifted for structures and 3×3 for energies, which are extrapolated from a Gaussian smearing of 0.2 eV. Each energy had a search for lower electronic states. rev-vdW-DF2's also tested for a magnet, and the other methods have spin only where it found one. Free molecules and solids were relaxed in rev-vdW-DF2 too, in cells and meshes of their own, and each method has one cutoff for them and the slab. Atoms count as bonded within 1.22 times the sum of their covalent radii plus 0.1 Å, and hollows of different stacking aren't told apart. Wavenumbers are with the slab held still, so by the reduced mass the stretch of a bond to one of its atoms is too low, by up to about half where that atom is much the lighter.", "search": "The learned potential PET-MAD relaxed 112 starts, which were made by docking it at random sites. It then tried 64 changes to the lowest. Another learned potential relaxed 144 more starts. DFT relaxed 5 of the proposed structures.", "known_errors": ["Against 9 binding energies of H, O and small molecules on Ru, Rh and Ir, derived from measurements, the mean absolute error was 0.33 eV (29% of the mean size) in rev-vdW-DF2, 0.49 (43%) in r²SCAN+rVV10, 0.33 (29%) in optB88-vdW and 0.29 (25%) in RPBE. In rev-vdW-DF2, all of them were too strong. RPBE's error is mostly that of NH₃ and two alkanes, which it binds too weakly or not at all. In rev-vdW-DF2, 7 differences between them of over 0.2 eV (0.61 on average) were 25% off, and 100% had the right sign. So rev-vdW-DF2 missed our pass mark (0.2 eV and 25%, with differences under 50% off and 85% right in sign). Trends between faces are barely tested. No measured case had a halogen, a precursor or a large ligand, or was on Mo or a compound.", "A random 75 early fragments were searched again, about three times as hard and from another seed. In rev-vdW-DF2 that found a state over 0.1 eV lower (3% of a mean formation energy) in 6 of them, by at most 0.8 eV. The larger ones among them had had about 50 to 65 starts on PET-MAD, where later ones have 112."], "formation_energy_eV": {"reaction": "3 CH4(g) → CH2CHCH2* + 3.5 H2(g)", "rev-vdW-DF2": 2.89, "r²SCAN+rVV10": 3.13, "optB88-vdW": 2.88, "RPBE": 3.93, "range": "1.05 eV, 33% of their mean size (0.25 eV without RPBE)", "signs": "agree"}, "in_rev-vdW-DF2": {"bonded": "C to 1 Ni (×2); C to 1 Al", "bonds_to_the_slab_Å": {"C1–Ni(s)": [2.12], "C4–Ni(s)": [2.21], "C6–Al(s)": [2.08]}, "own_bonds_Å": {"C1–H2": 1.09, "C1–H3": 1.1, "C1–C4": 1.41, "C4–H5": 1.1, "C4–C6": 1.46, "C6–H7": 1.1, "C6–H8": 1.1}, "bader_charge_e": -0.7, "bader_charges_e": {"C1": -0.19, "H2": 0.02, "H3": 0.02, "C4": -0.1, "H5": 0.02, "C6": -0.52, "H7": 0.03, "H8": 0.02}, "work_function_eV": {"clean": 4.89, "with_it": 4.38}, "d_band_centre_of_the_bonded_atoms_when_clean_eV": -1.53, "largest_move_of_a_slab_atom_Å": 0.26, "poses_and_their_eV_above_it_on_the_structures_mesh": [["C to 1 Ni (×2); C to 1 Al", 0.0], ["C to 1 Al; C to 1 Ni (×2)", 0.0], ["C to 1 Al; C to 1 Ni", 0.08], ["C to 1 Ni (×3)", 0.12]], "structure_Å": "C1 0.00 0.00 2.07; H2 0.04 1.04 2.40; H3 -0.93 -0.51 2.35; C4 1.19 -0.75 2.10; H5 2.12 -0.20 2.32; C6 1.25 -2.21 2.15; H7 2.13 -2.61 2.68; H8 0.33 -2.69 2.50; Ni(s) 0.61 -0.18 0.05; Al(s) 1.49 -2.70 0.14"}, "run_times": ["a search for a fragment's poses with the learned potential PET-MAD (72 atoms): 381 s on 16 vCPUs (AMD EPYC).", "relaxations with a learned potential, and not DFT (72 atoms): 24 s on one shared H100.", "rev-vdW-DF2 relaxation of a slab, 6 runs (64 to 72 atoms): 23 to 167 s each on 16 vCPUs (AMD EPYC).", "rev-vdW-DF2 single point on a slab, with a search for lower electronic states, 4 runs (64 to 72 atoms): 11 to 218 s each on 16 vCPUs (AMD EPYC).", "r²SCAN+rVV10 single point on a slab, with a search for lower electronic states, 2 runs (64 to 72 atoms): 71 to 125 s each on 16 vCPUs (AMD EPYC).", "optB88-vdW single point on a slab, with a search for lower electronic states, 2 runs (64 to 72 atoms): 18 to 38 s each on 16 vCPUs (AMD EPYC).", "RPBE single point on a slab, with a search for lower electronic states, 2 runs (64 to 72 atoms): 17 to 34 s each on 16 vCPUs (AMD EPYC).", "rev-vdW-DF2 force constants of an adsorbate by finite differences in the DFT code, 2 runs (72 atoms): 276 to 332 s each on 16 vCPUs (AMD EPYC)."]}